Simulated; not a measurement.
{"formula": "SrCa2MoO6", "space_group": "P2_1/c", "property": "refractive index and optical absorption", "method": {"name": "r²SCAN by independent particles, moved to HSE06's gap, without excitons, local fields, phonons or spin–orbit coupling", "program": "dft", "known_error": "In our tests on 54 crystals with direct gaps over 1.2 eV, it missed the refractive index measured below the gap by 3% on average, while Abbe numbers were about a quarter too high, and absorption near the edge was often only half the measured."}, "notes": ["The onsets share the error of HSE06's gap. In our tests on 25 oxides of early transition metals to which it gave 2 to 4 eV, HSE06 missed the measured gap, mostly an edge of absorption, by 0.4 eV on average, and was usually too wide.", "Coordinates of k are in the reciprocal axes of the conventional cell.", "The remaining notes are on the crystal's structure and ground state.", "The gap in r²SCAN is typically 20 to 30% too narrow, by our tests."], "structure": {"cell": {"a": 5.567, "b": 6.001, "c": 9.801, "beta": 123.67}, "sites": [["Sr", "2a", 0, 0, 0], ["Ca", "4e", 0.2177, 0.05, 0.7287], ["Mo", "2d", 0.5, 0, 0.5], ["O", "4e", 0.1728, 0.1587, 0.4628], ["O", "4e", 0.2546, 0.7384, 0.4053], ["O", "4e", 0.41, 0.0877, 0.2866]], "relaxed_in": "r²SCAN", "starting_structure": "a calculated one from the Alexandria database"}, "values": {"refractive_index_at_long_wavelengths": 2.1, "electronic_permittivity": 4.41, "refractive_index_at_589_nm": 2.18, "refractive_index_at_589_nm_by_polarisation": {"at 5° from c": 2.15, "along b": 2.19, "nearly perpendicular to the bc plane": 2.2}, "birefringence_at_long_wavelengths": 0.043, "birefringence_at_589_nm": 0.051, "abbe_number": 18, "onset_of_direct_absorption_at_1_per_μm_eV": 4.01, "onset_above_band_gap_eV": 0.33, "onset_of_direct_absorption_at_10_per_μm_eV": 4.26, "direct_absorption_at_589_nm_per_μm": 0, "efficiency_of_an_ideal_solar_cell_0.5_μm_thick_by_direct_absorption_percent": 0.0}, "ground_state": {"method": "r²SCAN", "program": "dft", "energy_above_hull_meV_per_atom": 84, "magnetic_order": "none"}, "notes_on_the_results": {"notes": ["Every transition is moved up by 1.01 eV, which makes the least direct gap 4.00 eV, as in HSE06. The band gap in HSE06 is 3.69 eV, and without phonons nothing is absorbed between the two.", "The transition across r²SCAN's least direct gap, at a point near k = (0.02, 0.13, 0.15), is forbidden or nearly so: its Kane energy 2|p|²/m is under 0.01 eV. No transition at that point up to 3.0 eV higher has a mean Kane energy of 1 eV.", "The polarisations' onsets lie close together: their spread, from where one reaches 1 per μm to where all do, is 0.06 eV.", "Up to 11 eV, the mean ε₂, smoothed by 0.1 eV, has peaks of 7.4 at 4.8 eV, 2.7 at 6.4 eV and 5.3 at 9.3 eV."]}, "run_times": {"this_property": ["HSE06 single point with band energies (20 atoms, 36 k-points, bands at 11 k-points): 30 s on 16 vCPUs (AMD EPYC).", "r²SCAN single point with independent-particle optics (20 atoms, 75 k-points, 180 bands, k·p interpolation between the k-points): 83 s on 4 vCPUs (AMD EPYC).", "r²SCAN single point with independent-particle optics (20 atoms, 75 k-points, 1 k-point for the optics, 72 empty bands): 29 s on 4 vCPUs (AMD EPYC).", "Together these used 15 vCPU-minutes."]}}